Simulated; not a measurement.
{"formula": "Y3Pd", "space_group": "Pnma", "property": "shifts of the vibrations at Γ with pressure", "method": {"name": "harmonic modes at Γ, from force constants by displacements in r²SCAN, in cells with 2% less and more volume, with the shape and atoms relaxed, in the same magnetic order", "program": "The DFT code, with our own scripts for the modes and their slopes", "known_error": "In our only test on a metal, Sb, the slope was nearly twice the measured one, while in 14 insulators without moments, half of 62 measured slopes, all under 10 cm⁻¹ per GPa, were met within 0.4."}, "notes": ["A Grüneisen parameter is −d ln ν/d ln V, and a slope is that times the frequency over the bulk modulus, both at zero pressure and 0 K.", "Under 50 cm⁻¹ neither a Grüneisen parameter nor a slope counts as a value, since a small error in the forces can change them much.", "In our tests, two codes' Grüneisen parameters differed by up to 0.15 for lines above 170 cm⁻¹, and mostly by up to 0.4 for those from 90 to 150, and none under 90 was compared. For a line near 90 cm⁻¹ that pressure softens fast, they were −5.9 and −4.4.", "In our tests on 20 non-magnetic metals in r²SCAN, 1.5 times the k-points along each axis changed the highest line's Grüneisen parameter by 3% or less in 18, and by 10 and 14% in the other two.", "The k-points can move a metal's low modes far: in our tests a denser mesh raised one by half in one metal, and made a large imaginary one real in another."], "caution": "Some of these results are doubtful; see the notes after them.", "structure": {"cell": {"a": 7.077, "b": 9.902, "c": 6.452}, "sites": [["Y", "4c", 0.0308, 0.25, 0.1393], ["Y", "8d", 0.1752, 0.0633, 0.6766], ["Pd", "4c", 0.3849, 0.25, 0.941]], "relaxed_in": "r²SCAN", "starting_structure": "a calculated one from the Materials Project"}, "values": {"highest_mode_slope_cm-1_per_GPa": 4.6, "highest_mode_gruneisen_parameter": 1.5, "least_gruneisen_parameter_of_modes_from_50_cm-1": 0.0, "modes": [{"frequency_cm-1": 46, "symmetry": "Au", "allowed_in": "neither Raman nor infrared", "gruneisen_parameter": null, "slope_cm-1_per_GPa": null, "kinetic_energy_and_motion": "Y 70%, Pd 30%"}, {"frequency_cm-1": 53, "symmetry": "B1g", "allowed_in": "Raman", "gruneisen_parameter": 0.4, "slope_cm-1_per_GPa": 0.4, "kinetic_energy_and_motion": "Y 60%, Pd 40%"}, {"frequency_cm-1": 64, "symmetry": "Ag", "allowed_in": "Raman", "gruneisen_parameter": 0.6, "slope_cm-1_per_GPa": 0.7, "kinetic_energy_and_motion": "Y 78%, Pd 22%"}, {"frequency_cm-1": 65, "symmetry": "B2g", "allowed_in": "Raman", "gruneisen_parameter": 1.0, "slope_cm-1_per_GPa": 1.3, "kinetic_energy_and_motion": "Pd 69%, Y 31%"}, {"frequency_cm-1": 68, "symmetry": "B3g", "allowed_in": "Raman", "gruneisen_parameter": 1.2, "slope_cm-1_per_GPa": 1.5, "kinetic_energy_and_motion": "Pd 83%, Y 17%"}, {"frequency_cm-1": 75, "symmetry": "B2u", "allowed_in": "infrared", "gruneisen_parameter": 1.0, "slope_cm-1_per_GPa": 1.5, "kinetic_energy_and_motion": "Y 91%"}, {"frequency_cm-1": 77, "symmetry": "Ag", "allowed_in": "Raman", "gruneisen_parameter": 0.0, "slope_cm-1_per_GPa": 0.1, "kinetic_energy_and_motion": "Pd 53%, Y 47%"}, {"frequency_cm-1": 78, "symmetry": "B3u", "allowed_in": "infrared", "gruneisen_parameter": 0.5, "slope_cm-1_per_GPa": 0.7, "kinetic_energy_and_motion": "Pd 61%, Y 39%"}, {"frequency_cm-1": 79, "symmetry": "B1g", "allowed_in": "Raman", "gruneisen_parameter": 0.8, "slope_cm-1_per_GPa": 1.2, "kinetic_energy_and_motion": "Y 85%"}, {"frequency_cm-1": 80, "symmetry": "B1u", "allowed_in": "infrared", "gruneisen_parameter": 0.5, "slope_cm-1_per_GPa": 0.8, "kinetic_energy_and_motion": "Y 51%, Pd 49%"}, {"frequency_cm-1": 82, "symmetry": "B3g", "allowed_in": "Raman", "gruneisen_parameter": 0.3, "slope_cm-1_per_GPa": 0.4, "kinetic_energy_and_motion": "Y 93%"}, {"frequency_cm-1": 85, "symmetry": "Au", "allowed_in": "neither Raman nor infrared", "gruneisen_parameter": 1.8, "slope_cm-1_per_GPa": 2.8, "kinetic_energy_and_motion": "Pd 59%, Y 41%"}, {"frequency_cm-1": 92, "symmetry": "Ag", "allowed_in": "Raman", "gruneisen_parameter": 1.5, "slope_cm-1_per_GPa": 2.6, "kinetic_energy_and_motion": "Y 65%, Pd 35%"}, {"frequency_cm-1": 94, "symmetry": "B2g", "allowed_in": "Raman", "gruneisen_parameter": 0.3, "slope_cm-1_per_GPa": 0.6, "kinetic_energy_and_motion": "Y 93%"}, {"frequency_cm-1": 96, "symmetry": "B2u", "allowed_in": "infrared", "gruneisen_parameter": 1.5, "slope_cm-1_per_GPa": 2.8, "kinetic_energy_and_motion": "Pd 58%, Y 42%"}, {"frequency_cm-1": 97, "symmetry": "Ag", "allowed_in": "Raman", "gruneisen_parameter": 1.3, "slope_cm-1_per_GPa": 2.3, "kinetic_energy_and_motion": "Y 68%, Pd 32%"}, {"frequency_cm-1": 99, "symmetry": "Au", "allowed_in": "neither Raman nor infrared", "gruneisen_parameter": 1.2, "slope_cm-1_per_GPa": 2.2, "kinetic_energy_and_motion": "Y 100%"}, {"frequency_cm-1": 103, "symmetry": "B2g", "allowed_in": "Raman", "gruneisen_parameter": 0.1, "slope_cm-1_per_GPa": 0.1, "kinetic_energy_and_motion": "Pd 55%, Y 45%"}, {"frequency_cm-1": 104, "symmetry": "B3u", "allowed_in": "infrared", "gruneisen_parameter": 1.8, "slope_cm-1_per_GPa": 3.5, "kinetic_energy_and_motion": "Y 63%, Pd 37%"}, {"frequency_cm-1": 105, "symmetry": "B1g", "allowed_in": "Raman", "gruneisen_parameter": 1.1, "slope_cm-1_per_GPa": 2.2, "kinetic_energy_and_motion": "Y 79%, Pd 21%"}, {"frequency_cm-1": 108, "symmetry": "B1u", "allowed_in": "infrared", "gruneisen_parameter": 0.5, "slope_cm-1_per_GPa": 1.0, "kinetic_energy_and_motion": "Pd 62%, Y 38%"}, {"frequency_cm-1": 109, "symmetry": "Ag", "allowed_in": "Raman", "gruneisen_parameter": 1.1, "slope_cm-1_per_GPa": 2.1, "kinetic_energy_and_motion": "Y 90%"}, {"frequency_cm-1": 111, "symmetry": "B3g", "allowed_in": "Raman", "gruneisen_parameter": 1.6, "slope_cm-1_per_GPa": 3.4, "kinetic_energy_and_motion": "Y 96%"}, {"frequency_cm-1": 112, "symmetry": "B3u", "allowed_in": "infrared", "gruneisen_parameter": 0.9, "slope_cm-1_per_GPa": 2.0, "kinetic_energy_and_motion": "Y 96%"}, {"frequency_cm-1": 116, "symmetry": "Au", "allowed_in": "neither Raman nor infrared", "gruneisen_parameter": 1.3, "slope_cm-1_per_GPa": 2.8, "kinetic_energy_and_motion": "Y 96%"}, {"frequency_cm-1": 123, "symmetry": "B3u", "allowed_in": "infrared", "gruneisen_parameter": 1.7, "slope_cm-1_per_GPa": 3.9, "kinetic_energy_and_motion": "Y 88%"}, {"frequency_cm-1": 124, "symmetry": "B1u", "allowed_in": "infrared", "gruneisen_parameter": 1.0, "slope_cm-1_per_GPa": 2.4, "kinetic_energy_and_motion": "Y 92%"}, {"frequency_cm-1": 126, "symmetry": "B1g", "allowed_in": "Raman", "gruneisen_parameter": 0.9, "slope_cm-1_per_GPa": 2.1, "kinetic_energy_and_motion": "Y 99%"}, {"frequency_cm-1": 127, "symmetry": "B2g", "allowed_in": "Raman", "gruneisen_parameter": 1.7, "slope_cm-1_per_GPa": 4.1, "kinetic_energy_and_motion": "Y 98%"}, {"frequency_cm-1": 133, "symmetry": "B2u", "allowed_in": "infrared", "gruneisen_parameter": 2.0, "slope_cm-1_per_GPa": 5.1, "kinetic_energy_and_motion": "Y 95%"}, {"frequency_cm-1": 137, "symmetry": "B2g", "allowed_in": "Raman", "gruneisen_parameter": 1.0, "slope_cm-1_per_GPa": 2.5, "kinetic_energy_and_motion": "Y 62%, Pd 38%"}, {"frequency_cm-1": 137, "symmetry": "B1u", "allowed_in": "infrared", "gruneisen_parameter": 1.3, "slope_cm-1_per_GPa": 3.4, "kinetic_energy_and_motion": "Y 87%"}, {"frequency_cm-1": 138, "symmetry": "B1g", "allowed_in": "Raman", "gruneisen_parameter": 1.2, "slope_cm-1_per_GPa": 3.1, "kinetic_energy_and_motion": "Y 77%, Pd 23%"}, {"frequency_cm-1": 142, "symmetry": "B3u", "allowed_in": "infrared", "gruneisen_parameter": 1.2, "slope_cm-1_per_GPa": 3.3, "kinetic_energy_and_motion": "Y 71%, Pd 29%"}, {"frequency_cm-1": 144, "symmetry": "Au", "allowed_in": "neither Raman nor infrared", "gruneisen_parameter": 1.3, "slope_cm-1_per_GPa": 3.5, "kinetic_energy_and_motion": "Y 93%"}, {"frequency_cm-1": 144, "symmetry": "B2u", "allowed_in": "infrared", "gruneisen_parameter": 1.3, "slope_cm-1_per_GPa": 3.6, "kinetic_energy_and_motion": "Y 100%"}, {"frequency_cm-1": 145, "symmetry": "Ag", "allowed_in": "Raman", "gruneisen_parameter": 1.4, "slope_cm-1_per_GPa": 3.7, "kinetic_energy_and_motion": "Y 84%, Pd 16%"}, {"frequency_cm-1": 146, "symmetry": "B3g", "allowed_in": "Raman", "gruneisen_parameter": 2.0, "slope_cm-1_per_GPa": 5.5, "kinetic_energy_and_motion": "Y 100%"}, {"frequency_cm-1": 150, "symmetry": "B1u", "allowed_in": "infrared", "gruneisen_parameter": 1.1, "slope_cm-1_per_GPa": 3.0, "kinetic_energy_and_motion": "Y 91%"}, {"frequency_cm-1": 154, "symmetry": "B3g", "allowed_in": "Raman", "gruneisen_parameter": 1.6, "slope_cm-1_per_GPa": 4.5, "kinetic_energy_and_motion": "Y 94%"}, {"frequency_cm-1": 158, "symmetry": "B1u", "allowed_in": "infrared", "gruneisen_parameter": 1.2, "slope_cm-1_per_GPa": 3.5, "kinetic_energy_and_motion": "Y 68%, Pd 32%"}, {"frequency_cm-1": 162, "symmetry": "B3u", "allowed_in": "infrared", "gruneisen_parameter": 1.5, "slope_cm-1_per_GPa": 4.5, "kinetic_energy_and_motion": "Y 71%, Pd 29%"}, {"frequency_cm-1": 162, "symmetry": "B2g", "allowed_in": "Raman", "gruneisen_parameter": 1.3, "slope_cm-1_per_GPa": 4.0, "kinetic_energy_and_motion": "Y 96%"}, {"frequency_cm-1": 162, "symmetry": "Ag", "allowed_in": "Raman", "gruneisen_parameter": 1.2, "slope_cm-1_per_GPa": 3.6, "kinetic_energy_and_motion": "Y 67%, Pd 33%"}, {"frequency_cm-1": 163, "symmetry": "B2g", "allowed_in": "Raman", "gruneisen_parameter": 1.5, "slope_cm-1_per_GPa": 4.6, "kinetic_energy_and_motion": "Y 75%, Pd 25%"}], "bulk_modulus_GPa": 53, "percent_change_of_axes_for_1_percent_of_volume": {"a": 0.29, "b": 0.45, "c": 0.26}}, "ground_state": {"method": "r²SCAN", "program": "dft", "energy_above_hull_meV_per_atom": 0, "magnetic_order": "ferromagnetic"}, "notes_on_the_results": {"notes": ["If it's really a metal, free electrons largely hide the infrared lines.", "A separate calculation of its harmonic spectrum, by frozen waves, found no imaginary mode at its own wavevectors.", "The remaining notes are on the crystal's structure and ground state.", "DFT often gives a metal weak moments that the real one lacks, so this one's may not be real."]}, "run_times": {"this_property": ["r²SCAN relaxation in a fixed cell, 8 runs (16 atoms, 192 k-points, spin-polarised): from 98 s (2 steps) to 3.1 min (4 steps) on 16 vCPUs (AMD EPYC), summing to 19 min.", "r²SCAN finite-difference Γ-point phonons with their ground state, 3 runs (16 atoms, 192 k-points, spin-polarised): 15 to 23 min each on 16 vCPUs (AMD EPYC), summing to 58 min.", "Together these used 20 vCPU-hours."]}}